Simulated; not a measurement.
{"material": "Hf0.5Zr0.5O2 with Al on 12.5% of the cation sites, Ce on 6.25% of the cation sites and compensating vacancies on 3.12% of the O sites, stress-free", "wanted": "its permittivity, stiffness and piezoelectric constants", "series": ["Hf0.5Zr0.5O2 with 4 Al on cation sites, 2 X on cation sites and 2 anion vacancies, in a cell of 32 formula units, stress-free: the element X changes", "Hf0.5Zr0.5O2 with 2n Al on cation sites, n Ce on cation sites and n anion vacancies, in a cell of 32 formula units, stress-free: the number n changes", "Fluorite oxides with 4 Al on cation sites, 2 Ce on cation sites and 2 anion vacancies, in a cell of 32 formula units, stress-free: the host changes", "Hf0.5Zr0.5O2 with 4 X on cation sites, 2 Ce on cation sites and 2 anion vacancies, in a cell of 32 formula units, stress-free: the element X changes"], "method": "Plane-wave PAW DFT in our DFT code, at 0 K, in a neutral periodic cell of 32 formula units, Hf13Zr13Al4Ce2O62, with a smooth cutoff centred at 570 eV (510 in HSE06). Structures were searched with the learned potential PET-MAD, and relaxed on the forces of r²SCAN+rVV10. The cations are in one fixed quasi-random arrangement. Vacancies and guest anions are on the lowest sites that a search of each stress-free phase found. The search for the tetragonal phase leans against forms in which Hf and Zr lose their eighth bond, so such a form can lie lower. The cell's edges are relaxed and its angles held, but for the monoclinic one. Values in r²SCAN, PBEsol, LDA and HSE06 are each relaxed again in that functional, on its own lattice. Gaps are between the last filled and the first empty level on four k-points that include Γ, after a search for lower electronic states. Optical permittivities and Born charges are by perturbation theory, on k-points that our DFT code refines. The ions' harmonic response, the stiffness and the Berry phases are by finite differences on the k-point (¼, ¼, ¼), and in HSE06 on those four points.", "definitions": "Permittivities are relative and at fixed strain, stiffnesses are at fixed field, and piezoelectric constants are the proper ones. All are those of one domain, with no part from moving walls, hopping defects or a change of phase. Axes 1, 2 and 3 are x, y and z, which lie along or near each cell's a, b and c. In the polar phase a is the long axis, and c points along the polarisation as counted from the fluorite structure. The tetragonal phase has a cell like the fluorite's, and its fourfold axis is that of its largest shift, which is usually a. d33f is along c, with the plane across it clamped. A mean is a third of the trace. The effective polar frequency is that at which one vibration with all the Born charges' strength would give the ions' part of the permittivity. The shifts are means along axis 3, for a field or a strain along it, and linearity is tested only there. Coordinations are Hoppe's effective ones.", "known_errors": ["Mean errors of r²SCAN+rVV10 against measurements at room temperature, with marks that were set beforehand: monoclinic and polar fluorites' static permittivity, 17% on 4 values (mark 25%); bulk yttria-stabilised zirconia's static permittivity, 21% on 4 values (mark 20%) and 44% on 1 change with doping, which misses; doped tetragonal and cubic films' static permittivity, 41% on 6 values (mark 25%), which misses; yttria-stabilised zirconia's optical permittivity, 9% on 1 value (mark 10%).", "For HfO2 and its alloys alone, the sizes were off by these amounts: static permittivity −31 to +145% (8 values).", "For ZrO2 and its alloys alone, the sizes were off by these amounts: static permittivity −11 to +27% (6 values); optical permittivity +9% (1 value).", "Laboratories differ by up to about half on these permittivities. Stiffnesses, piezoelectric constants, strained films and uncompensated vacancies weren't checked against measurements.", "Against denser k-meshes, in one or two doped cells, the semilocal permittivities, stiffnesses and e33 moved by 0.2% at most, and the shears' e by under 2%, but the one k-point splits tetragonal HfO2's two equal principal values by up to 6%.", "In 16 polar cells VASP, along our DFT code's patterns of shifts, differed on average by 2.9% in the ions' part of ε33, 3.7% in e33 and 0.6% in C33.", "In 3 doped hafnias, the standard deviation between two or three quasi-random arrangements was 0 to 2% in the monoclinic phase's mean static permittivity, 1 to 5% in the polar one's, 18 to 39% in the tetragonal one's and 7 to 43% in e33.", "In 5 doped zirconias, the standard deviation between two or three quasi-random arrangements was 0 to 1% in the monoclinic phase's mean static permittivity, 1 to 10% in the polar one's, 2 to 7% in the tetragonal one's and 3 to 32% in e33."], "doubts": ["Some of these results are doubtful; see the notes after them."], "phases": {"polar orthorhombic (Pca2₁)": {"mean_static_permittivity": {"r²SCAN+rVV10": 26.7, "r²SCAN": 28.3, "PBEsol": 28.3, "LDA": 27.0, "HSE06": 28.3}, "static_permittivity_11_22_33": {"r²SCAN+rVV10": [21.7, 25.2, 33.1], "r²SCAN": [22.6, 26.9, 35.3], "PBEsol": [22.9, 27.0, 35.0], "LDA": [21.7, 25.2, 34.1], "HSE06": [21.3, 27.6, 35.8]}, "mean_optical_permittivity": {"r²SCAN+rVV10": 4.83, "r²SCAN": 4.8, "PBEsol": 5.28, "LDA": 5.28, "HSE06": 4.43}, "e33_C_per_m2": {"r²SCAN+rVV10": -2.12, "r²SCAN": -1.97, "PBEsol": -2.09, "LDA": -2.16, "HSE06": -2.5}, "e31_C_per_m2": {"r²SCAN+rVV10": -1.42, "r²SCAN": -2.14, "PBEsol": -1.33, "LDA": -0.51, "HSE06": -3.1}, "e32_C_per_m2": {"r²SCAN+rVV10": -2.3, "r²SCAN": -2.48, "PBEsol": -2.24, "LDA": -2.17, "HSE06": -2.87}, "e15_C_per_m2": {"r²SCAN+rVV10": -0.06, "r²SCAN": -0.18, "PBEsol": -0.05, "LDA": 0.09, "HSE06": -0.34}, "e24_C_per_m2": {"r²SCAN+rVV10": 0.72, "r²SCAN": 0.76, "PBEsol": 0.76, "LDA": 0.83, "HSE06": 0.74}, "d33_pm_per_V": {"r²SCAN+rVV10": -4.1, "r²SCAN": -3.0, "PBEsol": -4.4, "LDA": -5.1, "HSE06": -5.3}, "d31_pm_per_V": {"r²SCAN+rVV10": -1.5, "r²SCAN": -5.9, "PBEsol": -1.2, "LDA": 2.8, "HSE06": -13.4}, "d32_pm_per_V": {"r²SCAN+rVV10": -5.2, "r²SCAN": -5.6, "PBEsol": -5.4, "LDA": -5.9, "HSE06": -6.4}, "d15_pm_per_V": {"r²SCAN+rVV10": -1.0, "r²SCAN": -3.7, "PBEsol": -1.1, "LDA": 1.7, "HSE06": -10.0}, "d24_pm_per_V": {"r²SCAN+rVV10": 10.7, "r²SCAN": 13.1, "PBEsol": 12.2, "LDA": 12.4, "HSE06": 14.0}, "d33f_pm_per_V": {"r²SCAN+rVV10": -6.18, "r²SCAN": -6.02, "PBEsol": -6.31, "LDA": -6.18, "HSE06": -8.75}, "C11_C22_C33_GPa": {"r²SCAN+rVV10": [315, 341, 351], "r²SCAN": [279, 334, 346], "PBEsol": [302, 330, 338], "LDA": [338, 351, 361], "HSE06": [238, 328, 338]}, "C23_C13_C12_GPa": {"r²SCAN+rVV10": [111, 97, 123], "r²SCAN": [108, 80, 104], "PBEsol": [108, 95, 120], "LDA": [120, 118, 143], "HSE06": [96, 50, 77]}, "C44_C55_C66_GPa": {"r²SCAN+rVV10": [68, 56, 87], "r²SCAN": [59, 46, 80], "PBEsol": [63, 50, 80], "LDA": [68, 60, 92], "HSE06": [58, 36, 77]}, "Hill_bulk_and_shear_moduli_GPa": {"r²SCAN+rVV10": [185, 83], "r²SCAN": [169, 75], "PBEsol": [179, 77], "LDA": [201, 85], "HSE06": [143, 71]}, "gap_eV": {"r²SCAN+rVV10": 1.88, "r²SCAN": 1.89, "PBEsol": 1.67, "LDA": 1.69, "HSE06": 3.64}, "lattice_constants_A": {"r²SCAN+rVV10": [5.249, 4.996, 5.073], "r²SCAN": [5.269, 5.01, 5.088], "PBEsol": [5.239, 4.996, 5.067], "LDA": [5.188, 4.958, 5.025], "HSE06": [5.265, 5.006, 5.082]}, "what_explains_them_in_r²SCAN+rVV10": {"volume_per_cation_site_A3": 33.26, "density_g_per_cm3": 7.624, "by_element": {"Al": {"coordination": 5.2, "bond_A": 1.914, "bader_charge_e": 2.59, "mean_born_charge_e": 3.37, "shift_against_O_pm_per_MV_per_cm": 0.61, "shift_against_O_pm_per_percent_of_strain": -0.98}, "Hf": {"coordination": 6.4, "bond_A": 2.117, "bader_charge_e": 2.72, "mean_born_charge_e": 5.15, "shift_against_O_pm_per_MV_per_cm": 1.17, "shift_against_O_pm_per_percent_of_strain": -1.14}, "Zr": {"coordination": 6.4, "bond_A": 2.131, "bader_charge_e": 2.69, "mean_born_charge_e": 5.28, "shift_against_O_pm_per_MV_per_cm": 1.5, "shift_against_O_pm_per_percent_of_strain": -1.7}, "Ce": {"coordination": 6.7, "bond_A": 2.275, "bader_charge_e": 2.39, "mean_born_charge_e": 5.37, "shift_against_O_pm_per_MV_per_cm": 1.45, "shift_against_O_pm_per_percent_of_strain": -2.07}, "O": {"coordination": 3.2, "bond_A": 2.096, "bader_charge_e": -1.38, "mean_born_charge_e": -2.58}}, "largest_shear_stress_that_the_held_shape_leaves_GPa": 2.5, "anions'_mean_polar_shift_A": 0.205, "vacancies'_and_guest_anions'_sites": [{"what": "anion vacancy", "bonded_sites": ["Al", "Ce", "Hf"], "nearest_dopant_A": 2.0, "nearest_vacancy_A": 3.1}, {"what": "anion vacancy", "bonded_sites": ["Al", "Al", "Hf", "Zr"], "nearest_dopant_A": 2.1, "nearest_vacancy_A": 3.1}], "effective_polar_frequency_per_cm": 276, "ions'_part_of_the_permittivity_33": {"linear": 28.3, "between fields of ±1 MV/cm": 28.6}, "with_the_ions_clamped": {"e33_C_per_m2": 0.5, "C33_GPa": 429}, "ions'_part_of_e33_C_per_m2": {"linear": -2.61, "between strains of ±0.5%": -2.62}}}, "tetragonal (P4₂/nmc)": {"mean_static_permittivity": {"r²SCAN+rVV10": 26.4, "r²SCAN": 26.9, "PBEsol": 28.5, "LDA": 27.7, "HSE06": 26.0}, "static_permittivity's_principal_values": {"r²SCAN+rVV10": [21.4, 27.2, 30.5], "r²SCAN": [21.8, 27.7, 31.2], "PBEsol": [22.3, 29.6, 33.6], "LDA": [21.3, 28.6, 33.3], "HSE06": [20.8, 26.4, 30.9]}, "mean_optical_permittivity": {"r²SCAN+rVV10": 4.78, "r²SCAN": 4.76, "PBEsol": 5.21, "LDA": 5.22, "HSE06": 4.39}, "Hill_bulk_and_shear_moduli_GPa": {"r²SCAN+rVV10": [187, 67]}, "gap_eV": {"r²SCAN+rVV10": 2.38, "r²SCAN": 2.33, "PBEsol": 2.09, "LDA": 2.17, "HSE06": 4.0}, "lattice_constants_A": {"r²SCAN+rVV10": [5.202, 5.069, 5.075], "r²SCAN": [5.224, 5.082, 5.087], "PBEsol": [5.191, 5.064, 5.069], "LDA": [5.129, 5.021, 5.028], "HSE06": [5.215, 5.073, 5.078]}, "share_of_Hf_and_Zr_with_eight_bonds_of_those_that_vacancies_allow": {"r²SCAN+rVV10": 0.46, "r²SCAN": 0.41, "PBEsol": 0.51, "LDA": 0.56, "HSE06": 0.36}, "what_explains_them_in_r²SCAN+rVV10": {"volume_per_cation_site_A3": 33.46, "density_g_per_cm3": 7.579, "by_element": {"Al": {"coordination": 4.3, "bond_A": 1.819, "bader_charge_e": 2.58, "mean_born_charge_e": 3.15, "shift_against_O_pm_per_MV_per_cm": 0.74}, "Hf": {"coordination": 6.6, "bond_A": 2.133, "bader_charge_e": 2.73, "mean_born_charge_e": 5.17, "shift_against_O_pm_per_MV_per_cm": 0.9}, "Zr": {"coordination": 6.3, "bond_A": 2.133, "bader_charge_e": 2.68, "mean_born_charge_e": 5.27, "shift_against_O_pm_per_MV_per_cm": 1.03}, "Ce": {"coordination": 7.4, "bond_A": 2.307, "bader_charge_e": 2.42, "mean_born_charge_e": 5.32, "shift_against_O_pm_per_MV_per_cm": 0.82}, "O": {"coordination": 3.0, "bond_A": 2.087, "bader_charge_e": -1.38, "mean_born_charge_e": -2.56}}, "largest_shear_stress_that_the_held_shape_leaves_GPa": 1.1, "anions'_mean_tetragonal_shift_along_a_b_c_A": [0.3, 0.01, 0.05], "vacancies'_and_guest_anions'_sites": [{"what": "anion vacancy", "bonded_sites": ["Hf", "Hf", "Zr", "Zr"], "nearest_dopant_A": 4.1, "nearest_vacancy_A": 6.5}, {"what": "anion vacancy", "bonded_sites": ["Al", "Al", "Hf", "Zr"], "nearest_dopant_A": 2.1, "nearest_vacancy_A": 6.5}], "effective_polar_frequency_per_cm": 274, "ions'_part_of_the_permittivity_33": {"linear": 22.5, "between fields of ±1 MV/cm": 22.6}}}, "monoclinic (P2₁/c)": {"mean_static_permittivity": {"r²SCAN+rVV10": 19.3, "r²SCAN": 19.6, "PBEsol": 20.4, "LDA": 19.5, "HSE06": 19.0}, "static_permittivity's_principal_values": {"r²SCAN+rVV10": [16.5, 19.5, 21.8], "r²SCAN": [16.9, 19.9, 22.2], "PBEsol": [17.4, 20.4, 23.3], "LDA": [16.5, 19.4, 22.4], "HSE06": [16.6, 19.1, 21.4]}, "mean_optical_permittivity": {"r²SCAN+rVV10": 4.67, "r²SCAN": 4.65, "PBEsol": 5.09, "LDA": 5.1, "HSE06": 4.3}, "Hill_bulk_and_shear_moduli_GPa": {"r²SCAN+rVV10": [187, 86]}, "gap_eV": {"r²SCAN+rVV10": 2.07, "r²SCAN": 2.04, "PBEsol": 1.8, "LDA": 1.85, "HSE06": 3.77}, "lattice_constants_A": {"r²SCAN+rVV10": [5.293, 5.098, 5.146], "r²SCAN": [5.317, 5.115, 5.151], "PBEsol": [5.29, 5.097, 5.141], "LDA": [5.238, 5.053, 5.105], "HSE06": [5.309, 5.115, 5.139]}, "what_explains_them_in_r²SCAN+rVV10": {"angles_deg": [90.0, 90.0, 98.9], "volume_per_cation_site_A3": 34.3, "density_g_per_cm3": 7.393, "by_element": {"Al": {"coordination": 5.1, "bond_A": 1.893, "bader_charge_e": 2.59, "mean_born_charge_e": 3.35, "shift_against_O_pm_per_MV_per_cm": 0.49}, "Hf": {"coordination": 6.4, "bond_A": 2.113, "bader_charge_e": 2.71, "mean_born_charge_e": 5.1, "shift_against_O_pm_per_MV_per_cm": 0.59}, "Zr": {"coordination": 6.5, "bond_A": 2.128, "bader_charge_e": 2.68, "mean_born_charge_e": 5.24, "shift_against_O_pm_per_MV_per_cm": 0.61}, "Ce": {"coordination": 6.3, "bond_A": 2.27, "bader_charge_e": 2.39, "mean_born_charge_e": 5.24, "shift_against_O_pm_per_MV_per_cm": 0.72}, "O": {"coordination": 3.2, "bond_A": 2.092, "bader_charge_e": -1.37, "mean_born_charge_e": -2.55}}, "largest_shear_stress_that_the_held_shape_leaves_GPa": 2.1, "vacancies'_and_guest_anions'_sites": [{"what": "anion vacancy", "bonded_sites": ["Al", "Ce", "Hf"], "nearest_dopant_A": 2.1, "nearest_vacancy_A": 2.9}, {"what": "anion vacancy", "bonded_sites": ["Al", "Al", "Hf", "Zr"], "nearest_dopant_A": 2.1, "nearest_vacancy_A": 2.9}], "effective_polar_frequency_per_cm": 333, "ions'_part_of_the_permittivity_33": {"linear": 15.1, "between fields of ±1 MV/cm": 15.1}}}}, "changes": {"from": "Hf0.5Zr0.5O2, stress-free", "the polar phase's mean static permittivity": {"r²SCAN+rVV10": 3.8, "r²SCAN": 4.7, "PBEsol": 4.1, "LDA": 4.3, "HSE06": 5.6, "methods_agree_on_the_sign": "yes"}, "the polar phase's e33, in C/m²": {"r²SCAN+rVV10": -0.6, "r²SCAN": -0.6, "PBEsol": -0.65, "LDA": -0.55, "HSE06": -1.15, "methods_agree_on_the_sign": "yes"}, "the polar phase's d33 with its plane clamped, in pm/V": {"r²SCAN+rVV10": -2.3, "r²SCAN": -2.54, "PBEsol": -2.49, "LDA": -2.02, "HSE06": -5.43, "methods_agree_on_the_sign": "yes"}, "the tetragonal phase's mean static permittivity": {"r²SCAN+rVV10": -33.8, "r²SCAN": -50.4, "PBEsol": -34.9, "LDA": -18.5, "HSE06": -36.9, "methods_agree_on_the_sign": "yes"}, "the monoclinic phase's mean static permittivity": {"r²SCAN+rVV10": 0.8, "r²SCAN": 0.8, "PBEsol": 1.0, "LDA": 1.0, "HSE06": 0.9, "methods_agree_on_the_sign": "yes"}}, "r²SCAN+rVV10_structure_of_the_polar_phase": {"cell_A": [[10.498, 0.0, 0.0], [0.0, 9.993, 0.0], [0.0, 0.0, 10.146]], "fractional_positions": {"Al": "0.9682 0.0033 0.9856; 0.5095 0.4922 0.4639; 0.5409 0.2456 0.2404; 0.2303 0.5012 0.7625", "Hf": "0.9837 0.9912 0.5071; 0.0212 0.7665 0.2550; 0.9907 0.4970 0.4967; 0.0125 0.2608 0.7536; 0.7355 0.7583 0.4923; 0.7307 0.2588 0.4925; 0.5197 0.7554 0.2490; 0.4839 0.4746 0.0236; 0.5085 0.2523 0.7457; 0.2740 0.9925 0.2552; 0.2323 0.7568 0.0119; 0.2344 0.7590 0.5151; 0.2284 0.2483 0.0035", "Zr": "0.0150 0.7682 0.7654; 0.9894 0.4959 0.0025; 0.0166 0.2524 0.2456; 0.7592 0.9930 0.7468; 0.7757 0.9911 0.2434; 0.7365 0.7574 0.9973; 0.7703 0.4900 0.2498; 0.7369 0.2558 0.9989; 0.4899 0.9918 0.0058; 0.4948 0.0028 0.4880; 0.2618 0.0023 0.7631; 0.2719 0.4890 0.2658; 0.2300 0.2597 0.5006", "Ce": "0.7548 0.4913 0.7423; 0.4931 0.7453 0.7303", "O": "0.8591 0.8640 0.8755; 0.8831 0.8537 0.6262; 0.8701 0.8547 0.3741; 0.9053 0.8677 0.1205; 0.9222 0.6030 0.8322; 0.8213 0.5902 0.5558; 0.9405 0.5911 0.3207; 0.8181 0.5923 0.0727; 0.8673 0.3527 0.8754; 0.8875 0.3538 0.6185; 0.8668 0.3547 0.3738; 0.8909 0.3576 0.1236; 0.9285 0.0926 0.8231; 0.8194 0.0923 0.5675; 0.9383 0.0890 0.3273; 0.8251 0.0905 0.0661; 0.6122 0.9024 0.8715; 0.6330 0.8830 0.6184; 0.6202 0.8960 0.3700; 0.6444 0.8845 0.1244; 0.6581 0.6557 0.8298; 0.5692 0.6433 0.5475; 0.6897 0.6615 0.3138; 0.5651 0.6500 0.0701; 0.5992 0.3858 0.8811; 0.6013 0.3914 0.6118; 0.6100 0.3849 0.3655; 0.6410 0.3854 0.1264; 0.6739 0.1639 0.8201; 0.5842 0.1473 0.5861; 0.6856 0.1574 0.3212; 0.5758 0.1501 0.0878; 0.3548 0.8567 0.8763; 0.3760 0.8921 0.6173; 0.3720 0.8568 0.3764; 0.3954 0.8554 0.1260; 0.3244 0.6212 0.6457; 0.4434 0.5871 0.3202; 0.3220 0.5861 0.0789; 0.3605 0.4066 0.8505; 0.3603 0.3995 0.4469; 0.4010 0.3450 0.1555; 0.4210 0.1105 0.8527; 0.3456 0.1515 0.6179; 0.4381 0.1169 0.3310; 0.3179 0.0899 0.0820; 0.1037 0.9023 0.9012; 0.1346 0.8973 0.6419; 0.1210 0.8942 0.3927; 0.1565 0.8767 0.1510; 0.1721 0.6514 0.8439; 0.0706 0.6607 0.5829; 0.1897 0.6521 0.3461; 0.0733 0.6528 0.0899; 0.1110 0.3965 0.8765; 0.1459 0.4023 0.6339; 0.1137 0.3896 0.3749; 0.1453 0.3846 0.1287; 0.1763 0.1661 0.8289; 0.0730 0.1551 0.5819; 0.1864 0.1570 0.3293; 0.0679 0.1446 0.0675"}}, "notes_on_the_results": {"doubts": ["In r²SCAN and HSE06 the polar cell lies 25 to 30% of the way from the pure phase to the tetragonal phase, so its piezoelectric constants can be far from an undistorted one's.", "The polar phase's softest strain has a modulus of 50 GPa in r²SCAN+rVV10, 40 GPa in r²SCAN, 44 GPa in PBEsol, 56 GPa in LDA and 31 GPa in HSE06, so the constants d that involve it are uncertain.", "In every method the tetragonal cell has distorted with the cell's own period, and only 36 to 56% of the Hf and Zr that could have eight bonds keep them. That can halve its permittivity."]}, "run_times": ["one phase's search with PET-MAD, and its r²SCAN+rVV10 relaxations in our DFT code, 6 runs (94 atoms): 862 to 4,556 s each on 8 vCPUs (AMD EPYC).", "r²SCAN+rVV10 relaxations and responses to fields and strains, for 3 phases, in our DFT code (94 atoms): 246 s on one H200.", "the phases relaxed again in r²SCAN, in our DFT code, with steps from PET-MAD (94 atoms): 148 s on 8 vCPUs (AMD EPYC).", "r²SCAN relaxations and responses to fields and strains, for 3 phases, in our DFT code (94 atoms): 157 s on one H200.", "the phases relaxed again in PBEsol, in our DFT code, with steps from PET-MAD (94 atoms): 126 s on 8 vCPUs (AMD EPYC).", "PBEsol relaxations and responses to fields and strains, for 3 phases, in our DFT code (94 atoms): 121 s on one H200.", "the phases relaxed again in LDA, in our DFT code, with steps from PET-MAD (94 atoms): 215 s on 8 vCPUs (AMD EPYC).", "LDA relaxations and responses to fields and strains, for 3 phases, in our DFT code (94 atoms): 106 s on one H200.", "HSE06 relaxations and responses to fields and strains, for 3 phases, in our DFT code (94 atoms): 473 s on one H200."]}